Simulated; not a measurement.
{"formula": "SrB6", "space_group": "Pm-3m", "property": "relaxed structure and ground state", "method": {"name": "MS2", "program": "VASP 6.6.1", "in_general": "The crystal is relaxed with density functional theory in VASP, a plane-wave PAW code, using MS2, a meta-GGA functional, with spin. DFT starts from a learned potential's guess (PET-MAD or PET-OMat) where that lies near the starting structure, and from the starting structure too where the guess goes far. A few collinear magnetic orders are tried wherever a moment survives, and the relaxation keeps the starting symmetry unless such an order lowers it. All this is at 0 K, for perfectly ordered crystals, without zero-point energy, spin–orbit coupling, a Hubbard U or long-range dispersion forces. VASP gives the energies, forces and stresses, and our own optimiser moves the atoms and the cell, with the stress corrected for the finite cutoff. In our tests, runs on one structure settled in states up to 0.17 eV per atom apart, and volumes were up to 8% too small."}, "structure": {"cell": {"a": 4.175}, "sites": [["Sr", "1a", 0, 0, 0], ["B", "6f", 0.203, 0.5, 0.5]], "relaxed_in": "MS2", "starting_structure": "a measured one from the Crystallography Open Database", "before_relaxation": {"space_group": "Pm-3m", "cell": {"a": 4.19}, "sites": [["Sr", "1a", 0, 0, 0], ["B", "6f", 0.207, 0.5, 0.5]]}}, "values": {"volume_Å3_per_atom": 10.4, "density_g_per_cm3": 3.48, "formation_energy_eV_per_atom": -0.46, "band_gap_eV": 0.0, "magnetic_order": "none"}, "measured": ["Measured at an unlisted temperature: a = 4.190 Å (Wyckoff, The Structure of Crystals, supplement to the second edition, 1935; COD 5910016). Cells that old were often given in kX units, and so may be 0.2% too short. The relaxed volume is 1.1% smaller. In the measured cell, the relaxed fractional coordinates put every atom within 0.02 Å of its measured place."], "notes_on_the_results": {"notes": ["Relaxed SrB₆: space group Pm-3m, 7 atoms in the primitive cell, 10.40 Å³ per atom, 3.48 g/cm³", "Neighbours: Sr has 24 B at 3.07 Å. B has 5 B (1 at 1.70 and 4 at 1.75 Å) and 4 Sr at 3.07 Å.", "Formation energy: −0.460 eV per atom, from fcc Sr (space group Fm-3m) and α-rhombohedral B (space group R-3m).", "Magnetism: no moments survive from a start with parallel spins.", "Band gap (MS2): none, or under 0.05 eV, as the valence and conduction bands touch or nearly do. They are at most 0.03 eV apart, and the search goes no further. The density of states at the Fermi level, averaged over about 0.1 eV, is under 0.02 per eV per atom."]}, "run_times": {"this_calculation": ["The learned potential PET-MAD, first guess at the structure, which DFT may not use (7 atoms): 11 s on 4 vCPUs (Intel Xeon).", "VASP, MS2 single point, 2 runs (7 atoms): 31 s (54 k-points, spin-polarised, light settings) and 39 s (686 k-points) on 4 vCPUs (AMD EPYC).", "The learned potential PET-OMat, finite-difference Hessian to precondition DFT's relaxation, 2 runs (7 atoms): 9 to 10 s each on 4 vCPUs (AMD EPYC).", "VASP, MS2 relaxation, 2 runs (7 atoms, 3 steps): 66 s (128 k-points) and 77 s (256 k-points) on 4 vCPUs (AMD EPYC).", "VASP, MS2 single point with band energies (7 atoms, 500 k-points, bands at 283 k-points): 2.1 min on 4 vCPUs (AMD EPYC).", "Together these used 24 vCPU-minutes."]}}